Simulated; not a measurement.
{"formula": "Ni2InSn", "space_group": "Pmm2", "property": "orbital make-up of the electronic states", "method": {"name": "r²SCAN, with Löwdin's projections of the states", "program": "our DFT code", "known_error": "In our tests on 61 crystals, our DFT code and VASP agreed within 0.05 eV on a centre and 1 point on a share nine times in ten, but another choice of orbitals often changes a share by 10 to 60% of itself, and typically moves a centre by 0.1 eV, or by 0.3 for an early metal's d and 0.7 for a metal's p."}, "notes": ["Our DFT code projects the states on free atoms' orbitals, made orthogonal by Löwdin's method, and our own script averages over energy, so counts and shares are approximate.", "A shell's centre is the mean energy of the middle 80% of its filled states, over all its element's atoms, and its marks are the means around their 10% and 90% points. Its count includes its share of the bonds, so a formally empty shell has one too.", "Energies are from the Fermi level, and states are counted down to −12 eV, or −17 for In 5s, In 5p, Sn 5s and Sn 5p. A shell may have gaps between its marks, so its centre is a mean and needn't be a level. Weight in a distant band can pull a mark far out, and the centre too.", "Densities of states are of both spins, and are converged to about 5%, except beside narrow peaks and in dips. Those at the Fermi level are averaged over about 0.1 eV, so beside a steep edge they take in its tail.", "The rest of the states lies in shells that aren't named, such as most elements' outer s, or in no orbital, as between the atoms. Most metals' empty p shells aren't projected on, so their neighbours' counts and shares take in part of that weight.", "These states are calculated without spin–orbit coupling, which would split In 5p and Sn 5p."], "values": {"filled_shells": {"Ni 3d": {"electrons_per_atom": 8.9, "centre_eV": -2.02, "lower_mark_eV": -3.5, "upper_mark_eV": -0.9}, "In 5s": {"electrons_per_atom": 1.2, "centre_eV": -6.18, "lower_mark_eV": -9.2, "upper_mark_eV": -2.8}, "In 5p": {"electrons_per_atom": 2.3, "centre_eV": -3.75, "lower_mark_eV": -8.5, "upper_mark_eV": -0.8}, "Sn 5s": {"electrons_per_atom": 1.5, "centre_eV": -7.86, "lower_mark_eV": -10.1, "upper_mark_eV": -3.5}, "Sn 5p": {"electrons_per_atom": 2.6, "centre_eV": -3.75, "lower_mark_eV": -7.3, "upper_mark_eV": -1.3}}, "states_at_the_fermi_level_per_eV_per_atom": 0.52, "mean_states_per_eV_per_atom_in_ranges_from_the_fermi_level": {"−1.5 to 0 eV": 1.18, "−0.3 to 0 eV": 0.57, "0 to 0.3 eV": 0.4, "0 to 1.5 eV": 0.43}, "shares_at_the_fermi_level_percent": {"Ni 3d": 66, "Sn 5p": 14, "In 5p": 13, "Sn 5s": 2, "In 5s": 1, "the rest": 3}, "states_at_the_fermi_level_per_eV_per_atom_of_its_element": {"Ni 3d": 0.69, "In 5s": 0.028, "In 5p": 0.28, "Sn 5s": 0.041, "Sn 5p": 0.29}}, "structure": {"cell": {"a": 4.368, "b": 5.189, "c": 8.99}, "sites": [["Ni", "1a", 0, 0, 0], ["Ni", "1b", 0, 0.5, 0.4988], ["Ni", "2g", 0, 0.2502, 0.7494], ["Ni", "2g", 0, 0.2514, 0.2511], ["In", "1c", 0.5, 0, 0.1646], ["In", "1c", 0.5, 0, 0.8328], ["In", "1d", 0.5, 0.5, 0.6684], ["Sn", "1a", 0, 0, 0.502], ["Sn", "1b", 0, 0.5, 0.9981], ["Sn", "1d", 0.5, 0.5, 0.3338]], "relaxed_in": "r²SCAN", "starting_structure": "a calculated one from the Materials Project"}, "ground_state": {"method": "r²SCAN", "program": "our DFT code", "energy_above_hull_meV_per_atom": 30, "magnetic_order": "none"}, "notes_on_the_results": {"notes": ["Within 1.5 eV of the Fermi level the density of states, per eV and atom and averaged over about 0.1 eV, is highest (3.34) at −1.20 eV. It stays above half of that from −1.43 to −1.02 eV. Within 1.5 eV of the Fermi level it is lowest (0.32) at +1.45 eV.", "The remaining notes are on the crystal's structure and ground state.", "The crystal lies 30 meV per atom above another structure of this formula, one from our own calculations in space group Pmm2 too but with its atoms arranged differently."]}, "run_times": {"this_property": ["Our DFT code, r²SCAN single point with density of states (12 atoms, 224 k-points, 1,560-point k-mesh for the density of states): 83 s on 16 vCPUs (AMD EPYC)."]}}